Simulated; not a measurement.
{"formula": "BaCa3Pd", "space_group": "I4mm", "property": "magnetic ground state among collinear orders", "method": {"name": "r²SCAN+rVV10", "program": "dft", "known_error": "On metals with no moment on V to Ni or in an f shell in our tests, it told rightly whether a magnet has a net moment or is an antiferromagnet in 4 of 7, gave moments to 7 of 18 that have no magnetic order, and made weak magnets' moments several times too large. Its competing phases and elements may have used any of our builds. Put on one zero, their energies agreed within 0.13 meV per atom in nine of ten, but about one magnetic run in fifty ended in another state."}, "notes": ["The moments are spins alone, and a site's is that within a sphere whose radius is about 0.4 of its atom's shortest bond."], "caution": "Some of these results are doubtful; see the notes after them.", "structure": {"cell": {"a": 5.784, "c": 11.698}, "sites": [["Ba", "2a", 0, 0, 0], ["Ca", "2a", 0, 0, 0.5022], ["Ca", "4b", 0, 0.5, 0.2503], ["Pd", "2a", 0, 0, 0.2633]], "relaxed_in": "r²SCAN+rVV10", "starting_structure": "a calculated one from the Open Quantum Materials Database"}, "values": {"magnetic_order": "ferromagnetic", "kind_of_order_is_decided_in_this_method": false, "net_moment_μB_per_formula_unit": 0.39, "magnetisation_T": 0.023, "site_moments_μB": {"Ba": 0.03}, "spin_polarisation_at_fermi_level_percent": -10, "list_of_orders": [{"order": "parallel spins", "energy_meV_per_magnetic_atom": 0}, {"order": "no moments", "energy_meV_per_magnetic_atom": 10.2}]}, "ground_state": {"method": "r²SCAN+rVV10", "program": "dft", "energy_above_hull_meV_per_atom": 44}, "notes_on_the_results": {"notes": ["By their coarse meshes of k-points, the list's energies can be several meV off.", "The polarisation is averaged over about 0.1 eV, and is negative since it favours the minority spin.", "The magnetic order is undecided, since no order with opposed spins was tried. The values are for parallel spins. DFT often gives a metal weak moments that the real one lacks, so this one's may not be real.", "This is the lowest state found from two collinear starts. The list's distances and energies, per Pd, are from rougher runs with fewer k-points, on the structure relaxed from parallel spins. With the two compared states relaxed and with the full k-points, the best other state lies 4.1 meV per Pd higher. Most of the moment lies outside the spheres of the atoms that count as magnetic, so these energies aren't couplings between those atoms' spins."]}}